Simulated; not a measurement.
{"material": "amorphous Si₀.₈Tm₀.₂O₁.₉ on Si", "family": "amorphous insulators on silicon, germanium and other cubic channels", "design": {"channel": "Si", "host": "Si", "guest": "Tm", "share": 0.2, "nitrogen": 0}, "what": "one cell of amorphous Si₀.₈Tm₀.₂O₁.₉", "formula": "Tm8O76Si32", "method": "Quenched from the melt with the learned potential PET-MAD, which also gave the vibrations, and relaxed with its cell in r²SCAN (our DFT code). The gap with vibrations is from one snapshot, so its difference from the gap at rest is noisy. A gap is at Γ. It passes over one filled level for every 20 anions, and up to as many empty ones that are spread over fewer than ten atoms. The optical permittivity is from r²SCAN in VASP.", "check_against_measurements": {"summary": "This method failed its check, against internal photoemission from one group on 12 channels and photoemission from seven groups on silicon. Between channels, a change in the insulator's conduction edge over the channel's valence edge was 0.68 eV off (root mean square), where 0.5 was allowed and predicting no change gives 0.70. A change of insulator was 0.69 eV off for electrons, against 0.64, and 0.87 for holes, against 0.92. Without silica, both were about twice as far off as predicting no change. Against internal photoemission, the conduction edges of insulators other than silica lay 0.5 eV too low on silicon, on average, and 0.5 eV too high on germanium. Barriers for holes were 0.7 eV too high on average, and Al₂O₃'s and HfO₂'s on silicon 0.9 to 2.3 eV too high. Nine of the alloy channels weren't compared, SiGe among them. The channel's gap, which the barrier for electrons subtracts, is unchecked, as are the density, the permittivity and the bonds.", "properties": {}}, "known_limit": "Where our DFT code holds a lanthanide's 4f shell in the core, it uses pslibrary's PAW files with an added f projector. That projector was set by agreement with VASP, so a repeat in VASP isn't wholly independent.", "caveats": ["The learned potential treated Tm as Lu. DFT has Tm with its 4f shell in the core, so the edges leave out any 4f levels.", "By our own rule, a cell is partly crystallised if its cations' strongest Bragg peak is over half a perfect crystal's. Glassy ones have 0.15 to 0.4 of it, and some lie between.", "The hybrid's gaps of these glasses can miss those of real films by about 2 eV either way. Silica's is 9.9 eV against a measured 8.9 (Afanas'ev and Stesmans, 2000)."], "quench_ps": 13.8, "partly_crystallised": false, "density_g_cm3": 3.452, "optical_permittivity_zz": 2.388, "gap_ev": {"r2scan": 5.141, "hse06": 6.234, "dielectric_dependent_pbe0": 8.693, "dielectric_dependent_pbe0_with_vibrations": 8.448}, "cations": {"Si": {"anions_around": 4.062, "median_bond_angstrom": 1.628}, "Tm": {"anions_around": 6.25, "median_bond_angstrom": 2.285}}, "largest_force_left_ev_angstrom": 0.037, "structure_from_learned_potential": {"lattice_angstrom": [[11.847, 0.0, 0.0], [0.0, 11.847, 0.0], [0.0, 0.0, 11.847]], "sites_fractional": [["O", 0.5576, 0.668, 0.5441], ["O", 0.0884, 0.888, 0.9927], ["O", 0.9959, 0.5385, 0.4673], ["O", 0.2868, 0.1036, 0.9022], ["Si", 0.5767, 0.8355, 0.859], ["Si", 0.7714, 0.7625, 0.3644], ["Si", 0.8024, 0.3221, 0.821], ["Si", 0.9511, 0.4654, 0.36], ["O", 0.2664, 0.1768, 0.3507], ["O", 0.3647, 0.7121, 0.6689], ["O", 0.1495, 0.6721, 0.598], ["Si", 0.8282, 0.235, 0.365], ["O", 0.7736, 0.6961, 0.4971], ["O", 0.9038, 0.9122, 0.8001], ["Si", 0.0554, 0.3681, 0.8169], ["Tm", 0.4547, 0.1527, 0.8533], ["Si", 0.621, 0.4451, 0.7088], ["O", 0.0519, 0.4477, 0.7102], ["O", 0.3196, 0.7734, 0.2509], ["Si", 0.1693, 0.1412, 0.841], ["O", 0.1473, 0.0516, 0.7378], ["Si", 0.2227, 0.209, 0.2291], ["O", 0.514, 0.9514, 0.8003], ["Si", 0.4084, 0.3402, 0.6279], ["O", 0.4862, 0.7129, 0.121], ["O", 0.3246, 0.4471, 0.6276], ["Si", 0.2342, 0.0137, 0.6392], ["O", 0.1864, 0.5233, 0.0947], ["O", 0.6312, 0.4605, 0.2316], ["O", 0.8457, 0.5211, 0.2919], ["O", 0.5734, 0.7755, 0.7174], ["O", 0.3248, 0.8788, 0.0609], ["O", 0.0558, 0.4337, 0.9373], ["Si", 0.9981, 0.0597, 0.2485], ["O", 0.5439, 0.3738, 0.618], ["O", 0.3569, 0.0452, 0.6932], ["O", 0.7432, 0.9645, 0.6423], ["O", 0.7955, 0.4292, 0.9066], ["O", 0.709, 0.8758, 0.3868], ["Si", 0.5668, 0.9834, 0.0921], ["Si", 0.1437, 0.5378, 0.9642], ["Si", 0.8287, 0.8578, 0.9028], ["O", 0.6609, 0.3507, 0.0533], ["Tm", 0.2074, 0.0056, 0.0386], ["O", 0.047, 0.4656, 0.2637], ["O", 0.3173, 0.1654, 0.1379], ["O", 0.6753, 0.5088, 0.4341], ["O", 0.5953, 0.4163, 0.8479], ["Si", 0.7124, 0.5385, 0.3049], ["O", 0.8093, 0.9744, 0.9731], ["Si", 0.6423, 0.3306, 0.1869], ["Si", 0.8079, 0.0537, 0.0884], ["Tm", 0.7296, 0.1627, 0.641], ["O", 0.0835, 0.6602, 0.9637], ["O", 0.8982, 0.7696, 0.9769], ["O", 0.9267, 0.1442, 0.3245], ["O", 0.4936, 0.9215, 0.1903], ["O", 0.9094, 0.9986, 0.1644], ["Si", 0.6711, 0.4514, 0.9613], ["Si", 0.5181, 0.6374, 0.0109], ["O", 0.374, 0.2476, 0.5328], ["Tm", 0.909, 0.107, 0.8768], ["O", 0.739, 0.3534, 0.7015], ["Si", 0.0298, 0.7712, 0.0189], ["O", 0.9027, 0.0906, 0.6838], ["O", 0.0278, 0.7577, 0.158], ["O", 0.1185, 0.7441, 0.3603], ["O", 0.7025, 0.6751, 0.2851], ["Tm", 0.6438, 0.853, 0.5516], ["O", 0.8499, 0.17, 0.0409], ["O", 0.0533, 0.9438, 0.3021], ["O", 0.9067, 0.3434, 0.3972], ["Si", 0.4882, 0.0087, 0.6736], ["Si", 0.6776, 0.5984, 0.534], ["O", 0.76, 0.1914, 0.4707], ["O", 0.6845, 0.0327, 0.1439], ["Si", 0.2497, 0.215, 0.4816], ["O", 0.9379, 0.2913, 0.8171], ["O", 0.5066, 0.7239, 0.904], ["O", 0.2158, 0.3437, 0.2167], ["O", 0.0783, 0.1138, 0.9378], ["Si", 0.8793, 0.9565, 0.6684], ["Si", 0.4949, 0.6729, 0.6742], ["Tm", 0.391, 0.4468, 0.8603], ["Si", 0.174, 0.4747, 0.2192], ["Si", 0.4052, 0.82, 0.1512], ["Si", 0.4413, 0.2142, 0.0925], ["O", 0.9097, 0.7711, 0.3468], ["O", 0.1567, 0.2728, 0.8046], ["O", 0.7145, 0.8101, 0.8541], ["O", 0.6485, 0.5791, 0.0053], ["Si", 0.2631, 0.7484, 0.5862], ["O", 0.4259, 0.2872, 0.98], ["O", 0.5209, 0.2635, 0.193], ["Si", 0.026, 0.8115, 0.28], ["O", 0.2408, 0.563, 0.3054], ["O", 0.1131, 0.1243, 0.1939], ["O", 0.7031, 0.5477, 0.6554], ["O", 0.5843, 0.9024, 0.9871], ["O", 0.5067, 0.5505, 0.7319], ["Si", 0.2524, 0.6968, 0.3385], ["O", 0.3097, 0.7174, 0.46], ["O", 0.7506, 0.1962, 0.8345], ["O", 0.2385, 0.5263, 0.871], ["O", 0.4403, 0.5298, 0.0039], ["Tm", 0.1554, 0.472, 0.577], ["O", 0.2294, 0.8808, 0.6043], ["O", 0.5004, 0.944, 0.5581], ["Tm", 0.9945, 0.7146, 0.52], ["O", 0.7418, 0.2689, 0.2587], ["O", 0.1634, 0.3171, 0.4925], ["O", 0.3992, 0.2897, 0.7563], ["O", 0.9415, 0.8681, 0.5873], ["O", 0.5578, 0.1252, 0.6904], ["O", 0.4997, 0.0973, 0.0408], ["O", 0.2092, 0.0939, 0.5337]]}, "structure_after_r2scan": {"lattice_angstrom": [[11.771, -0.072, -0.044], [-0.072, 11.654, -0.006], [-0.044, -0.006, 12.153]], "sites_fractional": [["O", 0.5556, 0.6637, 0.5442], ["O", 0.0806, 0.8941, 0.0049], ["O", 0.9954, 0.5364, 0.4659], ["O", 0.2901, 0.1014, 0.8997], ["Si", 0.5738, 0.8331, 0.8567], ["Si", 0.769, 0.7653, 0.3675], ["Si", 0.8049, 0.3231, 0.8231], ["Si", 0.9499, 0.4639, 0.36], ["O", 0.2722, 0.1718, 0.351], ["O", 0.3636, 0.7072, 0.6625], ["O", 0.1504, 0.6688, 0.5885], ["Si", 0.8217, 0.2314, 0.3644], ["O", 0.7719, 0.6963, 0.4957], ["O", 0.9016, 0.912, 0.7999], ["Si", 0.0596, 0.3733, 0.8193], ["Tm", 0.46, 0.1493, 0.8528], ["Si", 0.622, 0.4454, 0.7115], ["O", 0.0591, 0.4514, 0.7131], ["O", 0.3224, 0.7753, 0.2501], ["Si", 0.1737, 0.1442, 0.8403], ["O", 0.1466, 0.0587, 0.7358], ["Si", 0.2264, 0.2094, 0.2336], ["O", 0.5089, 0.9488, 0.7993], ["Si", 0.4097, 0.3369, 0.6297], ["O", 0.4838, 0.7114, 0.1159], ["O", 0.3246, 0.444, 0.6268], ["Si", 0.2321, 0.0161, 0.6403], ["O", 0.1833, 0.5223, 0.1015], ["O", 0.6304, 0.4619, 0.2313], ["O", 0.8458, 0.5243, 0.2938], ["O", 0.572, 0.7734, 0.7168], ["O", 0.3216, 0.8797, 0.0625], ["O", 0.057, 0.4378, 0.9376], ["Si", 0.9956, 0.0623, 0.2479], ["O", 0.5467, 0.371, 0.6205], ["O", 0.3556, 0.048, 0.694], ["O", 0.7418, 0.9626, 0.643], ["O", 0.7983, 0.4294, 0.9091], ["O", 0.7084, 0.8803, 0.3914], ["Si", 0.5673, 0.9829, 0.0863], ["Si", 0.1465, 0.5409, 0.9726], ["Si", 0.8283, 0.8549, 0.9013], ["O", 0.6634, 0.3525, 0.0547], ["Tm", 0.2073, 0.0123, 0.0392], ["O", 0.0474, 0.4608, 0.2679], ["O", 0.3151, 0.1659, 0.1381], ["O", 0.6744, 0.5058, 0.4326], ["O", 0.5979, 0.4163, 0.8488], ["Si", 0.7114, 0.5389, 0.3069], ["O", 0.8133, 0.972, 0.9723], ["Si", 0.6417, 0.3314, 0.1849], ["Si", 0.8108, 0.0558, 0.0823], ["Tm", 0.7314, 0.1646, 0.6391], ["O", 0.0885, 0.6654, 0.9725], ["O", 0.8965, 0.764, 0.9732], ["O", 0.9213, 0.1415, 0.3249], ["O", 0.4972, 0.921, 0.1846], ["O", 0.9088, 0.0019, 0.1619], ["Si", 0.6734, 0.4523, 0.9618], ["Si", 0.5203, 0.6357, 0.0096], ["O", 0.3757, 0.2443, 0.5343], ["Tm", 0.9115, 0.1054, 0.8739], ["O", 0.742, 0.3564, 0.7062], ["Si", 0.0249, 0.7721, 0.025], ["O", 0.9034, 0.0918, 0.6834], ["O", 0.0156, 0.7554, 0.1602], ["O", 0.1179, 0.7453, 0.3557], ["O", 0.6986, 0.6773, 0.2893], ["Tm", 0.6399, 0.8526, 0.5504], ["O", 0.8552, 0.1724, 0.0339], ["O", 0.0515, 0.9452, 0.2993], ["O", 0.9004, 0.342, 0.3976], ["Si", 0.4855, 0.0065, 0.6747], ["Si", 0.6766, 0.5943, 0.5323], ["O", 0.7547, 0.1867, 0.4688], ["O", 0.6861, 0.0358, 0.1346], ["Si", 0.2523, 0.2114, 0.4788], ["O", 0.9413, 0.2937, 0.8166], ["O", 0.5039, 0.7199, 0.9028], ["O", 0.2243, 0.3461, 0.2249], ["O", 0.0822, 0.1164, 0.9343], ["Si", 0.8785, 0.9555, 0.6701], ["Si", 0.4942, 0.6692, 0.6714], ["Tm", 0.3909, 0.4425, 0.8633], ["Si", 0.1748, 0.4755, 0.2242], ["Si", 0.4043, 0.8195, 0.1486], ["Si", 0.4387, 0.2147, 0.0888], ["O", 0.908, 0.7734, 0.3496], ["O", 0.1642, 0.2799, 0.8108], ["O", 0.712, 0.8081, 0.8537], ["O", 0.6534, 0.5829, 0.0042], ["Si", 0.2634, 0.7494, 0.5821], ["O", 0.4226, 0.2855, 0.9775], ["O", 0.5177, 0.2655, 0.1875], ["Si", 0.0227, 0.8109, 0.2788], ["O", 0.2424, 0.5655, 0.3084], ["O", 0.1114, 0.1302, 0.1977], ["O", 0.7037, 0.5479, 0.6521], ["O", 0.5826, 0.9036, 0.9817], ["O", 0.5078, 0.5474, 0.732], ["Si", 0.2536, 0.7019, 0.3384], ["O", 0.3099, 0.729, 0.4571], ["O", 0.7523, 0.1947, 0.833], ["O", 0.2443, 0.5325, 0.8847], ["O", 0.4485, 0.5208, 0.0048], ["Tm", 0.1546, 0.4692, 0.5746], ["O", 0.226, 0.8802, 0.6096], ["O", 0.4929, 0.9394, 0.5627], ["Tm", 0.9932, 0.7156, 0.5153], ["O", 0.7376, 0.2661, 0.2582], ["O", 0.165, 0.3139, 0.4863], ["O", 0.4021, 0.2866, 0.7552], ["O", 0.9414, 0.8669, 0.5912], ["O", 0.5604, 0.1224, 0.6904], ["O", 0.497, 0.097, 0.0389], ["O", 0.2084, 0.0907, 0.5326]]}, "run_times": ["r²SCAN and HSE06 on the channel's crystal in our DFT code (8 atoms): 26 s on 16 vCPUs (Intel Xeon).", "melt, quench and vibrations of the glass with PET-MAD, 6 runs (116 atoms): 1,670 to 2,416 s each on 4 vCPUs (AMD EPYC, Intel Xeon).", "r²SCAN relaxation of the glass in our DFT code, 6 runs (116 atoms): 146 to 759 s each on 16 vCPUs (AMD EPYC, Intel Xeon).", "levels of the glass in our DFT code, once with HSE06 and twice with dielectric-dependent PBE0, 6 runs (116 atoms): 254 to 1,258 s each on 16 vCPUs (AMD EPYC, Intel Xeon).", "melt and quench of the insulator on the channel with PET-MAD, 10 runs (220 atoms): 534 to 1,383 s each on 16 vCPUs (AMD EPYC, Intel Xeon).", "r²SCAN relaxation of the stack in our DFT code, 10 runs (220 atoms): 83 to 177 s each on 16 vCPUs (AMD EPYC, Intel Xeon)."]}